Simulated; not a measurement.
{"formula": "Bi3InSn2Se8", "space_group": "C2/m", "property": "point defect", "of": {"defect": "In vacancy"}, "method": {"name": "HSE06 supercell at one k-point, with the atoms held where r²SCAN+rVV10 left them after a search in PBEsol, and corrected for its size", "program": "VASP 6.6.1, with our DFT code for the band gap and the permittivities, and pydefect 0.10.1 for the correction", "known_error": "This sort of defect wasn't checked systematically, but donors' levels deeper than 0.1 eV were 0.3 eV from measured ones on average, and anion vacancies' 0.5 eV."}, "notes": ["Charges from +3 to −3 were calculated, in a supercell of 70 atoms whose images lie 12.4 Å apart. There, at one mean-value k-point, away from Γ, VASP relaxed 32 defect structures with PBEsol, and then, with r²SCAN+rVV10, the best at each charge that the defect held. A relaxation stops, often at its first step in the second functional, once it is predicted to gain under 4 meV more in the first or 8 meV in the second, and that gain is counted. One that runs out of steps may have up to 50 meV left. The size correction (after Kumagai and Oba) uses a static permittivity of 26 to 69 by axis.", "The remaining notes are on the crystal's structure and ground state.", "Without spin–orbit coupling, the gap in r²SCAN+rVV10 of a compound of Pb, Bi or Po can be far wider than the real one, as it is in PbTe and Bi₂Te₃.", "With spin–orbit coupling a gap in r²SCAN+rVV10 is usually too narrow, so it needn't be nearer the real one than the gap without."], "caution": "Some of these results are doubtful; see the notes after them.", "values": {"host_band_gap_eV": 0.65, "stable_charges": [3, -3], "further_charges_may_be_stable": true, "transition_levels": [{"charges": "+3/-3", "above_valence_band_eV": 0.28, "below_conduction_band_eV": 0.37}]}, "structure": {"cell": {"a": 13.636, "b": 4.123, "c": 15.429, "beta": 114.09}, "sites": [["Bi", "2a", 0, 0, 0], ["Bi", "4i", 0.3495, 0, 0.1396], ["In", "2d", 0, 0.5, 0.5], ["Sn", "4i", 0.2819, 0, 0.6428], ["Se", "4i", 0.0028, 0, 0.1918], ["Se", "4i", 0.1184, 0, 0.4648], ["Se", "4i", 0.3354, 0, 0.9365], ["Se", "4i", 0.3397, 0, 0.3209]], "relaxed_in": "r²SCAN+rVV10", "starting_structure": "a calculated one from the Open Quantum Materials Database"}, "ground_state": {"method": "r²SCAN+rVV10", "program": "our DFT code", "energy_above_hull_meV_per_atom": 8, "magnetic_order": "none"}, "notes_on_the_results": {"notes": ["VASP then ran HSE06 on five of the defect's structures and on the perfect cell, with the atoms held. Those are the states that were stable in r²SCAN or might become so, and the hybrid hasn't tested any other charge. The valence-band top is the perfect cell's highest level, moved by r²SCAN's step from its k-point to the true top, and the gap of 0.7 eV is HSE06's by our DFT code. Spin–orbit coupling is left out, and may narrow that gap by up to about 1 eV.", "As the Fermi level rises through the gap, the defect's charge goes from +3 to −3. (+3/−3) lies 0.28 eV above the valence-band top and 0.37 eV below the conduction-band bottom. It takes more than one electron at once (negative U), and there the charge +2 lies 0.36 eV higher by a hydrogen-like estimate, +1 lies 0.04 eV higher, 0 lies 0.41 eV higher by a hydrogen-like estimate, −1 lies 0.25 eV higher and −2 lies 0.09 eV higher.", "Counting from the valence-band top, the study from r²SCAN+rVV10's energies, in the same gap, has (+3/−3) unsettled at 0.19 eV. Not all of that study's levels are settled.", "At a charge of −3, its 6 nearest Se (at first 2.74 to 2.80 Å away) move by up to 0.2 Å outwards and 0.2 Å inwards. At a charge of +3, one Se atom nearby moves 2.7 Å, into the empty site, and then has 4 Se at 2.61 to 2.82 Å.", "At a charge of −1 or above, the vacancy's holes can bond the anions around it in many ways. So further starting structures brought those anions together, or moved one towards the empty site. The most promising new structures, if any, were also relaxed in r²SCAN+rVV10, and count where it finds them clearly lower. A still lower one isn't ruled out. That near the valence-band top, and at so high a charge, (+3/−3) may not lie in the gap at all, given the error of the correction for the cell's size.", "At a charge of +3 it has in effect become Se on In's site beside a vacancy of Se. No barrier to that change was calculated, so a plain vacancy may persist, with other levels. Only the nearest neighbours are listed, so longer bonds may be left out.", "The remaining notes are on the crystal's structure and ground state.", "Spin–orbit coupling takes the ground state's density of states at the Fermi level from 0.00 to 0.03 per eV per atom."]}, "run_times": {"this_property": ["Our DFT code, r²SCAN single point (14 atoms, 36 k-points): 12 s on 4 vCPUs (AMD EPYC).", "Our DFT code, r²SCAN single point (14 atoms, 135 k-points): 10 s on 16 vCPUs (Intel Xeon).", "Our DFT code, r²SCAN single point with band energies, 3 runs (14 atoms, 80 k-points): from 26 s (bands at 10 k-points) to 75 s (bands at 98 k-points) on 4 vCPUs (Intel Xeon), summing to 2.2 min.", "Our DFT code, r²SCAN single point with band energies, 3 runs (14 atoms): from 7 s (64 k-points, bands at 4 k-points) to 15 s (80 k-points, bands at 10 k-points) on 16 vCPUs, summing to 32 s.", "Our DFT code, HSE06 single point with band energies (14 atoms, 40 k-points, bands at 4 k-points): 3.2 min on 32 vCPUs (AMD EPYC).", "Our DFT code, r²SCAN DFPT Γ-point phonons, permittivity and Born charges with their ground state (14 atoms, 135 k-points, 270-point k-mesh for the density and further k-points of its own for the field's response): 5.9 min on 16 vCPUs (AMD EPYC).", "pydefect, finite-size charge corrections, 41 runs: 2 to 3 s each on 4 vCPUs, summing to 1.7 min.", "Its runs, timed or not, include those on the perfect crystal, and the semilocal search for the defect's structures."]}}